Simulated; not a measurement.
{"formula": "Mn3Ni2Pt3", "space_group": "Immm", "property": "Bader charges", "method": {"name": "r²SCAN, with Bader's analysis of the density", "program": "our DFT code", "known_error": "In our tests on over 100 crystals, our DFT code's and VASP's mean charges of an element differed by 0.01 e in the median, and by about 0.3 e at most, in perchlorates, where our DFT code's match a calculation with all the electrons."}, "notes": ["A Bader charge is not an oxidation state: in a salt it's usually smaller, and in an alloy it also counts how the atoms share the space.", "Our own script averages the atoms' charges, and gives any maximum of the density on a bond between two like atoms of a non-metal or metalloid to those atoms.", "Electrons between the atoms, as in an electride, count as an atom's unless the density has a maximum there.", "The values leave out spin–orbit coupling.", "The remaining notes are on the crystal's structure and ground state.", "r²SCAN can give a metal moments that are too large, or that the real one lacks, and can choose the wrong order.", "r²SCAN's large moments on Mn made several metals' volumes over 5% too large in our tests."], "caution": "The crystal's structure or ground state is in some doubt; see the notes after the results.", "structure": {"cell": {"a": 3.702, "b": 3.885, "c": 15.153}, "sites": [["Mn", "2a", 0, 0, 0], ["Mn", "4j", 0.5, 0, 0.3655], ["Ni", "4i", 0, 0, 0.2522], ["Pt", "2c", 0.5, 0.5, 0], ["Pt", "4j", 0.5, 0, 0.1323]], "relaxed_in": "r²SCAN", "starting_structure": "a calculated one from the Alexandria database"}, "values": {"mean_charges_e": {"Mn": 0.92, "Ni": -0.02, "Pt": -0.91}, "mean_basin_volumes_Å3": {"Mn": 10.2, "Ni": 11.4, "Pt": 18.6}}, "ground_state": {"method": "r²SCAN", "program": "our DFT code", "energy_above_hull_meV_per_atom": 74, "magnetic_order": "antiferromagnetic", "kind_of_order_is_decided_in_this_method": false}, "notes_on_the_results": {"notes": ["The remaining notes are on the crystal's structure and ground state.", "The magnetic order is undecided, since the lowest states are too close to rank with confidence."]}, "run_times": {"this_property": ["Our DFT code, r²SCAN single point with Bader charges (16 atoms, 392 k-points, spin-polarised): 78 s on 16 vCPUs (Intel Xeon)."]}}